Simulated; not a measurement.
{"formula": "C6H34B20N2O2", "space_group": "P-1", "property": "Bader charges", "method": {"name": "r²SCAN+rVV10, with Bader's analysis of the density", "program": "our DFT code", "known_error": "In our tests on over 100 crystals, our DFT code's and VASP's mean charges of an element differed by 0.01 e in the median, and by about 0.3 e at most, in perchlorates, where our DFT code's match a calculation with all the electrons."}, "notes": ["Sites are numbered by element in the order of the structure's list, and are given only where an element's atoms differ by 0.05 e or more.", "A Bader charge is not an oxidation state: in a salt it's usually smaller, and in an alloy it also counts how the atoms share the space.", "Our own script averages the atoms' charges, and gives any maximum of the density on a bond between two like atoms of a non-metal or metalloid to those atoms.", "The remaining notes are on the crystal's structure and ground state.", "In a crystal of molecules, the gap in r²SCAN+rVV10 was typically 35 to 45% narrower than by G₀W₀ in our tests."], "structure": {"cell": {"a": 6.846, "b": 8.328, "c": 10.349, "alpha": 75.98, "beta": 86.15, "gamma": 76.45}, "sites": [["C", "2i", 0.0159, 0.2088, 0.1836], ["C", "2i", 0.1244, 0.8092, 0.9132], ["C", "2i", 0.1454, 0.3334, 0.1353], ["H", "2i", -0.0175, 0.2364, 0.5499], ["H", "2i", 0.0358, 0.8614, 0.9917], ["H", "2i", 0.0535, 0.4598, 0.1373], ["H", "2i", 0.0912, 0.5587, 0.6169], ["H", "2i", 0.106, 0.0441, 0.6149], ["H", "2i", 0.1103, 0.2475, 0.8274], ["H", "2i", 0.1445, 0.1376, 0.4561], ["H", "2i", 0.2119, 0.6847, 0.9635], ["H", "2i", 0.1957, 0.3348, 0.0327], ["H", "2i", 0.1906, 0.7642, 0.2883], ["H", "2i", 0.2245, 0.8906, 0.8656], ["H", "2i", 0.2736, 0.3067, 0.1999], ["H", "2i", 0.2695, 0.422, 0.3752], ["H", "2i", 0.3516, 0.8473, 0.5223], ["H", "2i", 0.4144, 0.5281, 0.8036], ["H", "2i", 0.4625, 0.8466, 0.0512], ["H", "2i", 0.4979, 0.0427, 0.2653], ["B", "2i", 0.2352, 0.4447, 0.6275], ["B", "2i", 0.2588, 0.2663, 0.764], ["B", "2i", 0.2791, 0.2357, 0.5976], ["B", "2i", 0.3495, 0.3964, 0.4786], ["B", "2i", 0.366, 0.747, 0.3025], ["B", "2i", 0.4148, 0.4154, 0.7509], ["B", "2i", 0.461, 0.7815, 0.4463], ["B", "2i", 0.4717, 0.1083, 0.7131], ["B", "2i", 0.4894, 0.2089, 0.836], ["B", "2i", 0.4977, 0.5612, 0.4206], ["O", "2i", 0.0236, 0.1256, 0.2994], ["N", "2i", 0.1216, 0.1571, 0.5511]], "relaxed_in": "r²SCAN+rVV10", "starting_structure": "a measured one from the Crystallography Open Database"}, "values": {"mean_charges_e": {"C": 0.29, "H": -0.18, "B": 0.48, "O": -1.23, "N": -1.42}, "charges_of_unlike_sites_e": {"C1": 0.99, "C2": -0.06, "C3": -0.07, "H1": 0.45, "H2": 0.07, "H3": 0.07, "H4": -0.62, "H5": 0.5, "H6": -0.62, "H7": 0.5, "H8": 0.06, "H9": 0.07, "H10": -0.62, "H11": 0.06, "H12": 0.06, "H13": -0.52, "H14": -0.61, "H15": -0.62, "H16": -0.62, "H17": -0.62, "B1": 0.54, "B2": 0.59, "B3": 0.56, "B4": 0.26, "B5": 0.59, "B6": 0.61, "B7": 0.56, "B8": 0.62, "B9": 0.51, "B10": -0.02}, "mean_basin_volumes_Å3": {"C": 9.5, "H": 8.3, "B": 7.1, "O": 17.2, "N": 14.0}}, "ground_state": {"method": "r²SCAN+rVV10", "program": "our DFT code", "energy_above_hull_meV_per_atom": 183, "magnetic_order": "none"}, "notes_on_the_results": {"notes": ["The basins leave out 2% of the cell, where the density is under 0.001 electrons per bohr³.", "The remaining notes are on the crystal's structure and ground state.", "Its volume ends 8% smaller than in the measured structure from which it began. The calculation leaves out thermal and zero-point expansion."]}, "run_times": {"this_property": ["Our DFT code, r²SCAN+rVV10 single point with Bader charges (64 atoms, 72 k-points): 59 s on 16 vCPUs (AMD EPYC)."]}}